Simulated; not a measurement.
{"formula": "RhPtCuIn", "space_group": "F-43m", "property": "plasma frequency and Fermi velocity", "method": {"name": "r²SCAN", "program": "The DFT code and BoltzTraP2 26.3.1", "known_error": "In our tests on 28 metals, its plasma frequencies missed the measured ones by 13% in the median and were mostly too high, most of all in the magnets Fe and FeSn, at 1.7 and 2.6 times the measured."}, "notes": ["BoltzTraP2 interpolated the bands from 120 irreducible k-points. The sums over the Fermi surface are at 300 K, without spin–orbit coupling. The plasma frequency is Drude's, unscreened. All electrons are taken to have one mean free path λ, which isn't calculated. Correlations that make electrons heavier are left out."], "values": {"plasma_frequency_eV": 5.16, "rms_fermi_velocity_1e5_m_per_s": 7.98, "resistivity_times_mean_free_path_1e-16_ohm_m2": 16.2}, "structure": {"cell": {"a": 6.215}, "sites": [["Rh", "4a", 0, 0, 0], ["Pt", "4b", 0.5, 0.5, 0.5], ["Cu", "4c", 0.25, 0.25, 0.25], ["In", "4d", 0.75, 0.75, 0.75]], "relaxed_in": "r²SCAN", "starting_structure": "a calculated one from the Alexandria database"}, "ground_state": {"method": "r²SCAN", "program": "dft", "energy_above_hull_meV_per_atom": 25, "magnetic_order": "none"}, "notes_on_the_results": {"notes": ["On their own k-mesh, these sums have 0.24 states per eV and atom at the Fermi level."]}, "run_times": {"this_property": ["r²SCAN single point with band energies, 3 runs (4 atoms, 9×9×9 k-mesh): from 8 s (bands at 56 k-points) to 17 s (bands at 320 k-points) on 4 vCPUs (AMD EPYC), summing to 35 s.", "BoltzTraP2, band interpolation and Boltzmann transport, 2 runs (4 atoms, 4 bands): 9 s (56 irreducible k-points) and 9 s (120 irreducible k-points) on 4 vCPUs (Intel Xeon).", "Together these used 3.5 vCPU-minutes."]}}